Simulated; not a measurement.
{"formula": "LaV2Al20", "space_group": "Fd-3m", "property": "relaxed structure and ground state", "method": {"name": "B3LYP", "program": "dft", "in_general": "The crystal is relaxed with density functional theory in a plane-wave PAW code, using B3LYP, a hybrid functional that was fitted to molecules, with a fifth of exact exchange, with spin. DFT starts from a learned potential's guess (PET-MAD or PET-OMat) where that lies near the starting structure, and from the starting structure too where the guess goes far. A few collinear magnetic orders are tried wherever a moment survives, and the relaxation keeps the starting symmetry unless such an order lowers it. All this is at 0 K, for perfectly ordered crystals, without zero-point energy, spin–orbit coupling, a Hubbard U or long-range dispersion forces. Here r²SCAN relaxes each crystal first and searches its magnetic orders. B3LYP then relaxes it again on a coarser k-mesh, and its energy is corrected to the usual mesh by the change that r²SCAN shows between the two. In HSE06, where we tested it, that leaves an error of about 2 meV per atom in an insulator, and up to 20 in a metal. Where both functionals give a crystal no moments and a gap of over 0.15 eV, and r²SCAN shows that the coarser mesh displaces its structure, that is corrected in the same way."}, "notes": ["B3LYP began from r²SCAN's result, and ran on a coarser k-mesh. Its energy is corrected to the usual mesh by the change that r²SCAN shows between the two, which in a metal leaves it uncertain by 5 to 20 meV per atom."], "structure": {"origin_choice": 2, "cell": {"a": 14.657}, "sites": [["La", "8a", 0.125, 0.125, 0.125], ["V", "16d", 0.5, 0.5, 0.5], ["Al", "16c", 0, 0, 0], ["Al", "48f", 0.4854, 0.125, 0.125], ["Al", "96g", 0.0586, 0.0586, 0.3255]], "relaxed_in": "B3LYP", "starting_structure": "a measured one from the Crystallography Open Database", "before_relaxation": {"space_group": "Fd-3m", "origin_choice": 2, "cell": {"a": 14.623}, "sites": [["La", "8a", 0.125, 0.125, 0.125], ["V", "16d", 0.5, 0.5, 0.5], ["Al", "16c", 0, 0, 0], ["Al", "48f", 0.4871, 0.125, 0.125], ["Al", "96g", 0.0586, 0.0586, 0.3264]]}}, "values": {"volume_Å3_per_atom": 17.11, "density_g_per_cm3": 3.29, "band_gap_eV": 0.0, "magnetic_order": "ferromagnetic", "net_spin_moment_μB_per_formula_unit": 0.43, "largest_atomic_spin_moment_μB": 0.05}, "measured": ["Measured at 293 K: a = 14.623 Å (Kangas et al., Journal of Solid State Chemistry, 2012; COD 1562867). The relaxed volume is 0.7% larger. In the measured cell, the relaxed fractional coordinates put every atom within 0.03 Å of its measured place."], "notes_on_the_results": {"notes": ["Relaxed LaV₂Al₂₀: space group Fd-3m, 46 atoms in the primitive cell, 17.11 Å³ per atom, 3.29 g/cm³", "Neighbours: La has 16 Al (4 at 3.17 and 12 at 3.25 Å). V has 12 Al (6 at 2.60 and 6 at 2.83 Å) [icosahedron]. Al1 has 12 Al at 3.14 Å and 2 La at 3.17 Å. Al2 has 2 V at 2.60 Å and 10 Al (2 at 2.72, 4 at 2.86 and 4 at 2.89 Å). Al3 has 10 Al at 2.72 to 3.14 Å, 1 V at 2.83 Å and 1 La at 3.25 Å.", "Formation energy: −0.275 eV per atom, from double hcp La (space group P6_3/mmc), bcc V (space group Im-3m) and fcc Al (space group Fm-3m).", "Magnetism: ferromagnetic, with a net moment of 0.43 μB per formula unit (μ₀M = 0.013 T). The moments within atomic spheres, whose radii are about 0.4 of each atom's shortest bond and so grow with it, are V 0.05 μB. r²SCAN gives smaller moments or none. These came from a start with parallel high spins in B3LYP, which ended 1 meV per atom below its run from r²SCAN's state, before any atom moved. Opposed spins of that size weren't tried, so they may lie lower.", "r²SCAN had relaxed the crystal to 16.53 Å³ per atom.", "Band gap (B3LYP): none, so it is a metal."]}, "run_times": {"this_calculation": ["The learned potential PET-OMat, first guess at the structure, which DFT may not use (46 atoms): 14 s on 4 vCPUs (AMD EPYC).", "r²SCAN single point, 4 runs (46 atoms, 16 k-points): from 10 s to 30 s (spin-polarised) on 4 vCPUs (AMD EPYC), summing to 88 s.", "r²SCAN single point, 4 runs (46 atoms, 5×5×5 k-mesh): from 8 s to 17 s on 16 vCPUs, summing to 49 s.", "r²SCAN relaxation (46 atoms, 4×4×4 k-mesh, 4 steps): 12 s on 16 vCPUs (AMD EPYC).", "B3LYP single point, 3 runs (46 atoms, 16 k-points): from 4.0 min to 18 min (spin-polarised) on 16 vCPUs (AMD EPYC), summing to 32 min.", "B3LYP relaxation, 2 runs (46 atoms, 16 k-points): 14 min (spin-polarised, 4 steps) and 15 min (5 steps) on 16 vCPUs.", "Together these used 17 vCPU-hours."]}}